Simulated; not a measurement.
{"formula": "NaFeAmWO6", "space_group": "P2_1", "property": "magnetic ground state among collinear orders", "method": {"name": "r²SCAN+U (U = 2.5 eV on Fe and 3 eV on W)", "program": "dft", "known_error": "On oxides and halides with a U in our tests, it told rightly whether a magnet has a net moment or is an antiferromagnet in 158 of 184, missed measured ordered moments by 0.3 μB on average, and gave an order to 10 of 11 that really have none."}, "notes": ["The moments are spins alone, and a site's is that within a sphere whose radius is about 0.4 of its atom's shortest bond.", "A label such as O1 counts that element's sites, in the structure's order.", "The values with spin–orbit coupling rest on a further run, with no atom moved and the spins started along c. All the others leave it out.", "Nearly all the compounds of Am from which the hull is built are copies of like elements' compounds, so a missing competing phase is likelier than usual.", "A partly filled 5f shell has several states in r²SCAN, and a calculation can end in one that is up to 0.1 eV per atom above the lowest, with another gap and another ranking of the magnetic orders. In our tests against measurement, r²SCAN bound trivalent americium too weakly, by about 0.8 eV for each Am atom, and tetravalent by 0.4. So it can make americium divalent where it really isn't.", "The moments on americium are the spins alone, without the orbital moment. In trivalent americium, the usual kind, the orbital moment cancels the spin, so americium may really have no moment.", "r²SCAN puts the filled 5f levels of americium too high and the empty ones too low, so the real gap may be much wider than r²SCAN's, as it was by 1.5 to 2 eV in our tests of three dioxides.", "With spin–orbit coupling a gap in r²SCAN+U is usually too narrow, so it needn't be nearer the real one than the gap without."], "caution": "Some of these results are doubtful; see the notes after them.", "values": {"magnetic_order": "ferrimagnetic", "kind_of_order_is_decided_in_this_method": false, "net_moment_μB_per_formula_unit": 2.0, "magnetisation_T": 0.19, "site_moments_μB": {"Fe": -3.43, "Am": 5.41, "O1": -0.03, "O2": -0.04, "O3": -0.05, "O5": -0.04, "O6": -0.06}, "with_spin_orbit": {"sizes_of_spin_moments_μB": {"Fe": 3.43, "Am": 5.23}, "net_spin_moment_μB_per_formula_unit": 1.84}, "without_it_on_the_same_k_points": {"sizes_of_spin_moments_μB": {"Fe": 3.43, "Am": 5.41}, "net_spin_moment_μB_per_formula_unit": 2.0}, "list_of_orders": [{"order": "spins opposed in all of the Am–Fe pairs at 3.26 Å, all at 3.43 Å, all at 3.46 Å, half of the Fe–Fe pairs at 5.49 Å and none of the Am–Fe pairs at 6.47 Å", "energy_meV_per_magnetic_atom": -9.0}, {"order": "the ground state's order (spins opposed in all of the Am–Fe pairs at 3.26 Å, all at 3.43 Å, all at 3.46 Å, none of the Fe–Fe pairs at 5.49 Å and all of the Am–Fe pairs at 6.47 Å)", "energy_meV_per_magnetic_atom": -8.5}, {"order": "spins opposed in all of the Am–Fe pairs at 3.26 Å, all at 3.43 Å, none at 3.46 Å, half of the Fe–Fe pairs at 5.49 Å and none of the Am–Fe pairs at 6.47 Å", "energy_meV_per_magnetic_atom": -7.7}, {"order": "parallel spins", "energy_meV_per_magnetic_atom": 0}]}, "structure": {"cell": {"a": 5.487, "b": 5.485, "c": 7.981, "beta": 90.22}, "sites": [["Na", "2a", 0.2572, 0, 0.4988], ["Fe", "2a", 0.2497, 0.53, 0.2562], ["Am", "2a", 0.2563, 0.0641, 0.0016], ["W", "2a", 0.2411, 0.5226, 0.7349], ["O", "2a", 0.049, 0.2017, 0.2757], ["O", "2a", 0.0822, 0.2197, 0.7215], ["O", "2a", 0.1643, 0.4994, 0.9902], ["O", "2a", 0.3203, 0.5529, 0.515], ["O", "2a", 0.4421, 0.7952, 0.8046], ["O", "2a", 0.4665, 0.8223, 0.2001]], "relaxed_in": "r²SCAN+U (U = 2.5 eV on Fe and 3 eV on W)", "starting_structure": "a guess, made by putting other elements into another crystal's structure, with its cell estimated from like compounds, by learned potentials and a fit to DFT's volumes"}, "ground_state": {"method": "r²SCAN+U", "program": "dft", "energy_above_hull_meV_per_atom": 7}, "notes_on_the_results": {"notes": ["By their coarse meshes of k-points, the list's energies can be several meV off.", "The lowest calculated mixture of competing phases rests on the fitted energy of Fe, with which that metal's compounds are usually off by 0.1 eV for each of its atoms, and seldom by over 0.3. Alloys and other metal-rich compounds of Fe are left out in r²SCAN+U, and one of them might lower the mixture.", "The magnetic order is undecided, since the lowest states are too close to rank with confidence. One of them has opposed spins and no net moment, and the values are for another. Spins are opposed in all of the Am–Fe pairs at 3.27 Å and in all at 3.41 Å.", "No state is clearly lower than this one, of those found from 18 collinear starts. The list's distances and energies, per Fe or Am atom, are from rougher runs with fewer k-points, on the structure relaxed from parallel spins. With the two compared states relaxed and with the full k-points, this state lies 9.1 meV per Fe or Am atom below parallel spins. The list leaves out further states, from −6.3 up.", "The electrons with a U may settle in several states, and this is the lowest that a search found in this cell."]}}